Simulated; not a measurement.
{"subject": "A step of wet etching: the Si–O bond of Si(OSiH₃)₃–OSiH₃, attacked in water by water, helped by H₃PO₄, with 3 further water molecules", "context": "The cluster is a free molecule that stands for one site of SiO₂, with no lattice to hold it. The etchant is met in hot phosphoric acid. Clusters and etchants are crossed systematically, so this needn't be a workable etch, and one step's rate isn't a film's etch rate.", "cluster_smiles": "[SiH3]O[Si:1](O[SiH3])(O[SiH3])[O:2][SiH3]", "etchant_smiles": "[OH2:3].OP(O)(O)=O", "numbered_atoms": "1 is the centre, 2 leaves it, and 3 or an atom like it attacks. Protons on N, O, S and halogens are free to move, so the names are of the starting forms.", "total_charge": 0, "method": {"search": "A learned potential (OrbMol-v2), with a correction for the solvent that we fitted to DFT, searched at random for the complexes, intermediates and saddles, with protons passing directly or by way of the other molecules. It kept only paths on which the named etchant breaks the named bond, though a water may bind the centre too, and which leave the cluster's other bonds whole. So an attack by another of the molecules, on another bond or on a capping group may be faster. Most of that search ran on a quicker network that we taught to copy the potential, which then refined the lowest. All structures are closed shells, so no path by way of radicals, or of the solid's own electrons and holes, was searched.", "structures_and_vibrations": "B3LYP-D4 in PySCF, in a C-PCM continuum of water with SMD's radii (but at least 2 Å for metals), then converged the lowest candidates, followed each saddle downhill to both its ends by relaxations in short steps, and gave the vibrations, by differences of its forces. Its basis is def2-SVP on H to F, and def2-TZVP on heavier atoms without the main groups' f functions, with diffuse functions on N, chalcogens and halogens. Every structure, vibration and energy here is from DFT or beyond. ", "energies": "Final energies are single points by PySCF, in the def2-TZVPD basis with density fitting, in SMD's continuum of water at 25 °C, with SMD18's radii for Br and I and at least 2 Å for each metal. Elements past Kr have def2's scalar-relativistic core potentials, and there is no other relativity, no spin–orbit coupling and no counterpoise correction. The second continuum is C-PCM, with 1.2 times the van der Waals radii (1.32 Å for H, and at least 2.4 Å for metals) and no surface tensions. The values in a vacuum are on the same structures. There most ions with two or more negative charges don't bind their last electrons, which only the basis holds in. CCSD(T) is a composite estimate of its basis limit in a vacuum, with ωB97M-V's solvation energy added: Hartree–Fock in quadruple zeta, MP2's correlation extrapolated from triple and quadruple zeta (both by PySCF), and Psi4's DLPNO-CCSD(T) less its local MP2 in triple zeta, with its normal cut-offs, but for a tight one on pairs and looser ones on triples. The bases are jun-cc-pV(n+d)Z for H, B to F and Al to Cl, cc-pwCVnZ for the d block, and aug-cc-pwCVnZ less its highest diffuse shell for the heavier p block, with core potentials from Cu on. The d block's outer cores and the heavier p block's d shells are correlated, and other cores are frozen. On 14 small reactions of ours, the local approximation was 0.014 eV (0.6% of their mean size) from canonical CCSD(T) on average, and at most 0.04 eV (3%), and bound every complex a little too weakly.", "charges_and_bond_orders": "Charges, Wiberg's bond orders (both in intrinsic atomic orbitals) and frontier levels are ωB97M-V's in SMD. Atoms are numbered by their lines in that point's own structure, and angles are in degrees.", "free_energies": "A free energy adds to each method's energy the zero-point and thermal terms of a rigid rotor and harmonic oscillator, with Grimme's free-rotor entropy for soft modes, at 1 mol/L. Each state is the lowest arrangement that was found for it, with no symmetry number or entropy of conformers, so values are for one bond. Changes of conformer and of hydrogen bonds, the moves of protons away from an intermediate's centre or within the reactants' and products' complexes, and a metal's uptake of water are all taken to be fast.", "barriers_and_rates": "The barrier is the largest rise in free energy along the path, from the separate reactants, their complex, or any intermediate that is reached before that rise's top. B3LYP-D4, with estimated thermal terms, judges which minima off the path are so reached. But where such a minimum seemed deep enough to raise the barrier, and its way in lay within about 30 kJ/mol of that top, ωB97M-V at 25 °C settles it for all methods. Every method's barrier is along the path that is lowest by ωB97M-V, which needn't be its own lowest. Rates are Eyring's, with no tunnelling or recrossing. The continuum is that of pure water at 25 °C at every temperature, which is a rough stand-in for a hot or concentrated bath, and its own entropy is counted in the energy. Bringing molecules together costs a gas's entropy here, so a barrier from the separate reactants probably grows too fast with temperature, by roughly 15 kJ/mol in 100 K, and these rates give no reliable activation energy."}, "known_errors": "These calculations missed their check against measurements, in every method. On 31 measured rates of molecules in water, ωB97M-V's barriers are 13 kJ/mol (17%) off on average, which is over a hundredfold in rate. It orders 49 of 53 clearly different pairs of molecules' rates rightly, but its differences are about as far off as the measured ones are large. Against 19 etch rates of Si, Ge and their compounds, each taken as one site's barrier, it's 27 kJ/mol (30%) off, and orders only 16 of 21 clear pairs rightly, so it doesn't predict selectivities. Its 22 activation energies are 30 kJ/mol (51%) too low on average. No molecule tested an oxidation, fluoride's attack on Si, or any bond of Si or Ge but Si–O, and nothing tested HfO₂, ZrO₂, a low-k film or any III–V compound but AlN. For Si–O bonds, ωB97M-V's barriers are 13 kJ/mol (19%) too high on average for four methylsiloxanes with H₃O⁺ and OH⁻, but 30 (30%) too low against six etch rates of silica. Water's own path also runs in such a bath, so a barrier above water's doesn't mean that this etchant slows the step. In our own tests, three new searches in place of the one, with an earlier and less thorough way of following them up, moved 102 barriers by 4 kJ/mol (6%) on average, 13 of them by over 10, and by at most 26. Converging and vibrating the structures again in a triple-zeta basis on every atom moved 21 smaller cases' barriers by 1.2 kJ/mol (1.4%) on average, and by at most 4. The forces leave out the grid's response. Adding it, on a finer grid, moved 34 structures' free energies by 0.3 kJ/mol on average (0.4% of a typical barrier), and by at most 3.", "separate_reactants": {"about": "The zero of every level is the cluster alone at 1 mol/L, and the etchant together with its waters at 1 mol/L, each in the continuum.", "cluster": {"centre": "Si3", "centre's_charge": 1.95, "centre's_neighbours": [{"atoms": "Si3–O8", "group": "O(Si), which leaves", "length_ang": 1.62, "bond_order": 0.73, "charge": -1.02, "hydrogen_bonds_accepted": 0}, {"atoms": "Si3–O2", "group": "O(Si)", "length_ang": 1.618, "bond_order": 0.73, "charge": -1.01, "hydrogen_bonds_accepted": 0, "angle_from_the_leaving_atom": 110}, {"atoms": "Si3–O4", "group": "O(Si)", "length_ang": 1.62, "bond_order": 0.73, "charge": -1.02, "hydrogen_bonds_accepted": 0, "angle_from_the_leaving_atom": 110}, {"atoms": "Si3–O6", "group": "O(Si)", "length_ang": 1.615, "bond_order": 0.74, "charge": -1.01, "hydrogen_bonds_accepted": 0, "angle_from_the_leaving_atom": 110}], "highest_filled_eV": -11.039, "lowest_empty_eV": 0.713, "imaginary_modes_counted_as_real_per_cm": ["9i"]}, "etchant_with_its_waters": {"molecules": "H₃PO₄ + 4 H₂O", "highest_filled_eV": -11.133}}, "mechanism": "direct: no adduct of the new group was found to lie on the path", "lowest_path_found": [{"point": "the reactants' complex", "molecules": "Si₅H₁₂O₄ + H₃PO₄ + 4 H₂O", "free_energy_at_25_C_kJ_per_mol": {"ωB97M-V": 32.8, "PBE0-D3(BJ)": 25.9, "r²SCAN-D4": 27.6, "LC-ωPBE-D3(BJ)": 27.4, "ωB97M-V in C-PCM": 37.6}, "energy_without_thermal_terms_by_ωB97M-V_kJ_per_mol": -38.6, "centre": "Si3", "centre's_charge": 1.94, "centre's_neighbours": [{"atoms": "Si3–O8", "group": "O(Si), which leaves", "length_ang": 1.624, "bond_order": 0.72, "charge": -1.0, "hydrogen_bonds_accepted": 1}, {"atoms": "Si3–O2", "group": "O(Si)", "length_ang": 1.607, "bond_order": 0.75, "charge": -1.0, "hydrogen_bonds_accepted": 0, "angle_from_the_leaving_atom": 110}, {"atoms": "Si3–O4", "group": "O(Si)", "length_ang": 1.637, "bond_order": 0.7, "charge": -0.99, "hydrogen_bonds_accepted": 1, "angle_from_the_leaving_atom": 107}, {"atoms": "Si3–O6", "group": "O(Si)", "length_ang": 1.611, "bond_order": 0.75, "charge": -1.01, "hydrogen_bonds_accepted": 0, "angle_from_the_leaving_atom": 110}]}, {"point": "saddle 1", "what": "Between the two ends of its descents, Si3–O16 forms, Si3–O8 breaks, H31 moves from O15 to O10, H32 moves from O10 to O8, H36 moves from O16 to O18 and H41 moves from O18 to O11.", "unstable_mode_per_cm": "565i", "that_mode_mostly_changes": ["O11–H41", "O18–H41"], "free_energy_at_25_C_kJ_per_mol": {"ωB97M-V": 99.3, "PBE0-D3(BJ)": 90.5, "r²SCAN-D4": 83.0, "LC-ωPBE-D3(BJ)": 87.7, "ωB97M-V in C-PCM": 106.5}, "energy_without_thermal_terms_by_ωB97M-V_kJ_per_mol": 33.9, "centre": "Si3", "centre's_charge": 1.85, "centre's_neighbours": [{"atoms": "Si3–O8", "group": "O(Si), which leaves", "length_ang": 1.835, "bond_order": 0.47, "charge": -0.96, "hydrogen_bonds_accepted": 1}, {"atoms": "Si3–O2", "group": "O(Si)", "length_ang": 1.694, "bond_order": 0.63, "charge": -0.99, "hydrogen_bonds_accepted": 1, "angle_from_the_leaving_atom": 88}, {"atoms": "Si3–O4", "group": "O(Si)", "length_ang": 1.662, "bond_order": 0.67, "charge": -1.0, "hydrogen_bonds_accepted": 0, "angle_from_the_leaving_atom": 88}, {"atoms": "Si3–O6", "group": "O(Si)", "length_ang": 1.653, "bond_order": 0.69, "charge": -1.01, "hydrogen_bonds_accepted": 0, "angle_from_the_leaving_atom": 90}, {"atoms": "Si3–O16", "group": "OH", "length_ang": 1.77, "bond_order": 0.55, "charge": -0.85, "hydrogen_bonds_accepted": 1, "angle_from_the_leaving_atom": 178}], "other_changing_bonds": [{"atoms": "O8–H32", "length_ang": 1.441, "bond_order": 0.23}, {"atoms": "O10–H31", "length_ang": 1.063, "bond_order": 0.58}, {"atoms": "O10–H32", "length_ang": 1.059, "bond_order": 0.6}, {"atoms": "O11–H41", "length_ang": 1.219, "bond_order": 0.41}, {"atoms": "O15–H31", "length_ang": 1.412, "bond_order": 0.25}, {"atoms": "O16–H36", "length_ang": 1.515, "bond_order": 0.19}, {"atoms": "O18–H36", "length_ang": 1.034, "bond_order": 0.64}, {"atoms": "O18–H41", "length_ang": 1.191, "bond_order": 0.43}], "other_imaginary_modes_counted_as_real_per_cm": ["9i"]}, {"point": "the products' complex", "molecules": "Si₄H₁₀O₄ + H₃PO₄ + SiH₄O + 3 H₂O", "free_energy_at_25_C_kJ_per_mol": {"ωB97M-V": 34.4, "PBE0-D3(BJ)": 27.2, "r²SCAN-D4": 28.5, "LC-ωPBE-D3(BJ)": 30.2, "ωB97M-V in C-PCM": 37.9}, "energy_without_thermal_terms_by_ωB97M-V_kJ_per_mol": -35.1, "centre": "Si3", "centre's_charge": 1.94, "centre's_neighbours": [{"atoms": "Si3–O8", "group": "OH(Si), which leaves", "length_ang": 3.637, "bond_order": 0, "charge": -0.9, "hydrogen_bonds_accepted": 1}, {"atoms": "Si3–O2", "group": "O(Si)", "length_ang": 1.633, "bond_order": 0.71, "charge": -1.0, "hydrogen_bonds_accepted": 1}, {"atoms": "Si3–O4", "group": "O(Si)", "length_ang": 1.615, "bond_order": 0.74, "charge": -1.01, "hydrogen_bonds_accepted": 0}, {"atoms": "Si3–O6", "group": "O(Si)", "length_ang": 1.61, "bond_order": 0.75, "charge": -1.01, "hydrogen_bonds_accepted": 0}, {"atoms": "Si3–O16", "group": "OH", "length_ang": 1.633, "bond_order": 0.74, "charge": -0.88, "hydrogen_bonds_accepted": 1}], "imaginary_modes_counted_as_real_per_cm": ["17i"]}], "barrier": {"at_25_C_kJ_per_mol": {"ωB97M-V": 99.3, "PBE0-D3(BJ)": 90.5, "r²SCAN-D4": 83.0, "LC-ωPBE-D3(BJ)": 87.7, "ωB97M-V in C-PCM": 106.5}, "range_over_the_methods_kJ_per_mol": 23.5, "that_range_as_percent_of_ωB97M-V's_barrier": 24, "by_ωB97M-V_it_runs": "from the separate reactants to saddle 1", "its_parts_by_ωB97M-V_kJ_per_mol": {"energy_in_a_vacuum": 6.2, "the_continuum": 27.6, "zero_point_energy": -3.1, "thermal_enthalpy": -6.1, "minus_T_times_entropy": 74.6}, "the_same_rise_by_the_structures'_B3LYP-D4_kJ_per_mol": 91.6}, "rates": [{"celsius": 25, "barrier_by_ωB97M-V_kJ_per_mol": 99.3, "log10_of_the_rate_per_second_with_1_mol_per_L_of_etchant": {"ωB97M-V": -4.6, "PBE0-D3(BJ)": -3.1, "r²SCAN-D4": -1.7, "LC-ωPBE-D3(BJ)": -2.6, "ωB97M-V in C-PCM": -5.9}, "log10_of_the_dilute_rate_constant_from_the_separate_reactants_by_ωB97M-V_L_per_mol_s": -4.6}, {"celsius": 80, "barrier_by_ωB97M-V_kJ_per_mol": 112.7, "log10_of_the_rate_per_second_with_1_mol_per_L_of_etchant": {"ωB97M-V": -3.8, "PBE0-D3(BJ)": -2.5, "r²SCAN-D4": -1.4, "LC-ωPBE-D3(BJ)": -2.1, "ωB97M-V in C-PCM": -4.9}}, {"celsius": 160, "barrier_by_ωB97M-V_kJ_per_mol": 132.2, "log10_of_the_rate_per_second_with_1_mol_per_L_of_etchant": {"ωB97M-V": -3.0, "PBE0-D3(BJ)": -1.9, "r²SCAN-D4": -1.0, "LC-ωPBE-D3(BJ)": -1.6, "ωB97M-V in C-PCM": -3.9}}], "another_path": {"mechanism": "associative: the centre takes a new group, and the bond breaks afterwards", "points": ["the reactants' complex", {"point": "saddle 2", "what": "Between the two ends of its descents, Si3–O17 forms.", "unstable_mode_per_cm": "106i", "that_mode_mostly_changes": ["Si3–O17"], "free_energy_at_25_C_kJ_per_mol": {"ωB97M-V": 67.8, "PBE0-D3(BJ)": 74.0, "r²SCAN-D4": 70.1, "LC-ωPBE-D3(BJ)": 69.4, "ωB97M-V in C-PCM": 71.3}, "energy_without_thermal_terms_by_ωB97M-V_kJ_per_mol": -11.9, "centre": "Si3", "centre's_charge": 1.89, "centre's_neighbours": [{"atoms": "Si3–O8", "group": "O(Si), which leaves", "length_ang": 1.643, "bond_order": 0.71, "charge": -0.99, "hydrogen_bonds_accepted": 1}, {"atoms": "Si3–O2", "group": "O(Si)", "length_ang": 1.672, "bond_order": 0.64, "charge": -1.01, "hydrogen_bonds_accepted": 0, "angle_from_the_leaving_atom": 99}, {"atoms": "Si3–O4", "group": "O(Si)", "length_ang": 1.645, "bond_order": 0.69, "charge": -0.99, "hydrogen_bonds_accepted": 1, "angle_from_the_leaving_atom": 116}, {"atoms": "Si3–O6", "group": "O(Si)", "length_ang": 1.627, "bond_order": 0.73, "charge": -1.0, "hydrogen_bonds_accepted": 0, "angle_from_the_leaving_atom": 117}, {"atoms": "Si3–O17", "group": "OH₂", "length_ang": 2.337, "bond_order": 0.19, "charge": -0.74, "hydrogen_bonds_accepted": 0, "angle_from_the_leaving_atom": 83}]}, {"point": "intermediate 1", "what": "an adduct", "molecules": "Si₅H₁₄O₅ + H₃PO₄ + 3 H₂O", "free_energy_at_25_C_kJ_per_mol": {"ωB97M-V": 65.6, "PBE0-D3(BJ)": 67.8, "r²SCAN-D4": 64.1, "LC-ωPBE-D3(BJ)": 62.9, "ωB97M-V in C-PCM": 71.0}, "energy_without_thermal_terms_by_ωB97M-V_kJ_per_mol": -19.7, "centre": "Si3", "centre's_charge": 1.86, "centre's_neighbours": [{"atoms": "Si3–O8", "group": "O(Si), which leaves", "length_ang": 1.666, "bond_order": 0.68, "charge": -0.99, "hydrogen_bonds_accepted": 1}, {"atoms": "Si3–O2", "group": "O(Si)", "length_ang": 1.721, "bond_order": 0.58, "charge": -1.01, "hydrogen_bonds_accepted": 0, "angle_from_the_leaving_atom": 94}, {"atoms": "Si3–O4", "group": "O(Si)", "length_ang": 1.674, "bond_order": 0.65, "charge": -1.0, "hydrogen_bonds_accepted": 1, "angle_from_the_leaving_atom": 118}, {"atoms": "Si3–O6", "group": "O(Si)", "length_ang": 1.651, "bond_order": 0.7, "charge": -1.01, "hydrogen_bonds_accepted": 0, "angle_from_the_leaving_atom": 119}, {"atoms": "Si3–O17", "group": "OH₂", "length_ang": 1.932, "bond_order": 0.38, "charge": -0.7, "hydrogen_bonds_accepted": 0, "angle_from_the_leaving_atom": 88}]}, {"point": "saddle 3", "what": "Between the two ends of its descents, H36 moves from O16 to O18 and H41 moves from O18 to O11.", "unstable_mode_per_cm": "575i", "that_mode_mostly_changes": ["O18–H41", "O11–H41"], "free_energy_at_25_C_kJ_per_mol": {"ωB97M-V": 99.4, "PBE0-D3(BJ)": 92.5, "r²SCAN-D4": 85.5, "LC-ωPBE-D3(BJ)": 89.3, "ωB97M-V in C-PCM": 105.1}, "energy_without_thermal_terms_by_ωB97M-V_kJ_per_mol": 26.6, "centre": "Si3", "centre's_charge": 1.85, "centre's_neighbours": [{"atoms": "Si3–O8", "group": "O(Si), which leaves", "length_ang": 1.819, "bond_order": 0.48, "charge": -0.97, "hydrogen_bonds_accepted": 1}, {"atoms": "Si3–O2", "group": "O(Si)", "length_ang": 1.697, "bond_order": 0.63, "charge": -0.98, "hydrogen_bonds_accepted": 1, "angle_from_the_leaving_atom": 88}, {"atoms": "Si3–O4", "group": "O(Si)", "length_ang": 1.665, "bond_order": 0.67, "charge": -1.0, "hydrogen_bonds_accepted": 0, "angle_from_the_leaving_atom": 88}, {"atoms": "Si3–O6", "group": "O(Si)", "length_ang": 1.654, "bond_order": 0.69, "charge": -1.01, "hydrogen_bonds_accepted": 0, "angle_from_the_leaving_atom": 91}, {"atoms": "Si3–O16", "group": "OH", "length_ang": 1.769, "bond_order": 0.55, "charge": -0.85, "hydrogen_bonds_accepted": 1, "angle_from_the_leaving_atom": 178}], "other_changing_bonds": [{"atoms": "O11–H41", "length_ang": 1.184, "bond_order": 0.44}, {"atoms": "O16–H36", "length_ang": 1.528, "bond_order": 0.18}, {"atoms": "O18–H36", "length_ang": 1.03, "bond_order": 0.65}, {"atoms": "O18–H41", "length_ang": 1.226, "bond_order": 0.4}], "other_imaginary_modes_counted_as_real_per_cm": ["91i"]}, {"point": "intermediate 2", "what": "an adduct", "molecules": "Si₅H₁₃O₅⁻ + H₃PO₄ + H₃O⁺ + 2 H₂O", "free_energy_at_25_C_kJ_per_mol": {"ωB97M-V": 94.1, "PBE0-D3(BJ)": 88.7, "r²SCAN-D4": 84.6, "LC-ωPBE-D3(BJ)": 87.8, "ωB97M-V in C-PCM": 99.4}, "energy_without_thermal_terms_by_ωB97M-V_kJ_per_mol": 5.0, "centre": "Si3", "centre's_charge": 1.85, "centre's_neighbours": [{"atoms": "Si3–O8", "group": "O(Si), which leaves", "length_ang": 1.802, "bond_order": 0.5, "charge": -0.97, "hydrogen_bonds_accepted": 1}, {"atoms": "Si3–O2", "group": "O(Si)", "length_ang": 1.738, "bond_order": 0.55, "charge": -1.01, "hydrogen_bonds_accepted": 0, "angle_from_the_leaving_atom": 179}, {"atoms": "Si3–O4", "group": "O(Si)", "length_ang": 1.698, "bond_order": 0.62, "charge": -0.97, "hydrogen_bonds_accepted": 1, "angle_from_the_leaving_atom": 90}, {"atoms": "Si3–O6", "group": "O(Si)", "length_ang": 1.668, "bond_order": 0.67, "charge": -1.0, "hydrogen_bonds_accepted": 0, "angle_from_the_leaving_atom": 88}, {"atoms": "Si3–O18", "group": "OH", "length_ang": 1.697, "bond_order": 0.66, "charge": -0.85, "hydrogen_bonds_accepted": 1, "angle_from_the_leaving_atom": 89}]}, {"point": "saddle 4", "what": "Between the two ends of its descents, H34 moves from O13 to O8.", "unstable_mode_per_cm": "591i", "that_mode_mostly_changes": ["O8–H34", "O13–H34"], "free_energy_at_25_C_kJ_per_mol": {"ωB97M-V": 91.0, "PBE0-D3(BJ)": 82.5, "r²SCAN-D4": 78.4, "LC-ωPBE-D3(BJ)": 82.2, "ωB97M-V in C-PCM": 98.2}, "energy_without_thermal_terms_by_ωB97M-V_kJ_per_mol": 8.8, "note": "By ωB97M-V, with the thermal terms, it lies under a neighbouring minimum, and so is no barrier from that side.", "centre": "Si3", "centre's_charge": 1.86, "centre's_neighbours": [{"atoms": "Si3–O8", "group": "O(Si), which leaves", "length_ang": 1.853, "bond_order": 0.45, "charge": -0.91, "hydrogen_bonds_accepted": 1}, {"atoms": "Si3–O2", "group": "O(Si)", "length_ang": 1.724, "bond_order": 0.57, "charge": -1.01, "hydrogen_bonds_accepted": 0, "angle_from_the_leaving_atom": 179}, {"atoms": "Si3–O4", "group": "O(Si)", "length_ang": 1.689, "bond_order": 0.64, "charge": -0.98, "hydrogen_bonds_accepted": 1, "angle_from_the_leaving_atom": 88}, {"atoms": "Si3–O6", "group": "O(Si)", "length_ang": 1.66, "bond_order": 0.67, "charge": -1.0, "hydrogen_bonds_accepted": 0, "angle_from_the_leaving_atom": 87}, {"atoms": "Si3–O18", "group": "OH", "length_ang": 1.688, "bond_order": 0.67, "charge": -0.85, "hydrogen_bonds_accepted": 1, "angle_from_the_leaving_atom": 88}], "other_changing_bonds": [{"atoms": "O8–H34", "length_ang": 1.232, "bond_order": 0.38}, {"atoms": "O13–H34", "length_ang": 1.179, "bond_order": 0.44}]}, {"point": "intermediate 3", "what": "an adduct", "molecules": "Si₅H₁₄O₅ + H₂PO₄⁻ + H₃O⁺ + 2 H₂O", "free_energy_at_25_C_kJ_per_mol": {"ωB97M-V": 89.3, "PBE0-D3(BJ)": 84.6, "r²SCAN-D4": 82.2, "LC-ωPBE-D3(BJ)": 83.4, "ωB97M-V in C-PCM": 97.6}, "energy_without_thermal_terms_by_ωB97M-V_kJ_per_mol": 1.3, "centre": "Si3", "centre's_charge": 1.87, "centre's_neighbours": [{"atoms": "Si3–O8", "group": "OH(Si), which leaves", "length_ang": 1.99, "bond_order": 0.34, "charge": -0.84, "hydrogen_bonds_accepted": 0}, {"atoms": "Si3–O2", "group": "O(Si)", "length_ang": 1.697, "bond_order": 0.6, "charge": -1.01, "hydrogen_bonds_accepted": 0, "angle_from_the_leaving_atom": 178}, {"atoms": "Si3–O4", "group": "O(Si)", "length_ang": 1.673, "bond_order": 0.66, "charge": -0.99, "hydrogen_bonds_accepted": 1, "angle_from_the_leaving_atom": 87}, {"atoms": "Si3–O6", "group": "O(Si)", "length_ang": 1.653, "bond_order": 0.68, "charge": -1.0, "hydrogen_bonds_accepted": 0, "angle_from_the_leaving_atom": 81}, {"atoms": "Si3–O18", "group": "OH", "length_ang": 1.665, "bond_order": 0.71, "charge": -0.86, "hydrogen_bonds_accepted": 1, "angle_from_the_leaving_atom": 87}]}, {"point": "saddle 5", "what": "Between the two ends of its descents, Si3–O8 breaks.", "unstable_mode_per_cm": "93i", "that_mode_mostly_changes": ["Si3–O8"], "free_energy_at_25_C_kJ_per_mol": {"ωB97M-V": 95.0, "PBE0-D3(BJ)": 90.0, "r²SCAN-D4": 87.9, "LC-ωPBE-D3(BJ)": 90.3, "ωB97M-V in C-PCM": 103.5}, "energy_without_thermal_terms_by_ωB97M-V_kJ_per_mol": 7.6, "centre": "Si3", "centre's_charge": 1.89, "centre's_neighbours": [{"atoms": "Si3–O8", "group": "OH(Si), which leaves", "length_ang": 2.199, "bond_order": 0.24, "charge": -0.86, "hydrogen_bonds_accepted": 0}, {"atoms": "Si3–O2", "group": "O(Si)", "length_ang": 1.671, "bond_order": 0.64, "charge": -1.01, "hydrogen_bonds_accepted": 0, "angle_from_the_leaving_atom": 178}, {"atoms": "Si3–O4", "group": "O(Si)", "length_ang": 1.659, "bond_order": 0.68, "charge": -0.99, "hydrogen_bonds_accepted": 1, "angle_from_the_leaving_atom": 84}, {"atoms": "Si3–O6", "group": "O(Si)", "length_ang": 1.634, "bond_order": 0.71, "charge": -1.0, "hydrogen_bonds_accepted": 0, "angle_from_the_leaving_atom": 80}, {"atoms": "Si3–O18", "group": "OH", "length_ang": 1.658, "bond_order": 0.71, "charge": -0.85, "hydrogen_bonds_accepted": 1, "angle_from_the_leaving_atom": 81}]}, "the products' complex"], "barrier_at_25_C_kJ_per_mol": {"ωB97M-V": 99.4, "PBE0-D3(BJ)": 92.5, "r²SCAN-D4": 87.9, "LC-ωPBE-D3(BJ)": 90.3, "ωB97M-V in C-PCM": 105.1}}, "net_reaction": {"about": "That bond's reaction with the neutral reagent, between separate molecules in the continuum with no explicit water, each at 1 mol/L but for water, which is pure. Against eight measured equilibria, ωB97M-V's net reactions are 28 kJ/mol (109%) too favourable for the four in which HF replaces a borate's OH, and 6 (47%) off on average for the rest.", "smiles": "O + [SiH3]O[Si](O[SiH3])(O[SiH3])O[SiH3] >> O[SiH3] + O[Si](O[SiH3])(O[SiH3])O[SiH3]", "free_energy_at_25_C_kJ_per_mol": {"ωB97M-V": 7.6, "PBE0-D3(BJ)": 8.5, "r²SCAN-D4": 7.2, "LC-ωPBE-D3(BJ)": 10.4, "CCSD(T)": 9.8, "ωB97M-V in C-PCM": 8.5}, "energy_without_thermal_terms_by_ωB97M-V_kJ_per_mol": 19.2}, "other_saddles_or_held_points": {"about": "These are the structures' own B3LYP-D4 energies, with no thermal terms, above the reactants' complex. None is on the paths above.", "list": [{"between": ["the reactants' complex", "intermediate 2"], "is_a_saddle": true, "energy_kJ_per_mol": 68.4, "changing_bonds_ang": ["Si–O 1.82", "O–H 1.09", "O–H 1.36", "O–H 1.26", "O–H 1.17"]}, {"between": ["the products' complex", "an adduct"], "is_a_saddle": true, "energy_kJ_per_mol": 69.4, "changing_bonds_ang": ["Si–O 2.07", "O–H 1.51", "O–H 1.23", "O–H 1.19", "O–H 1.03"]}, {"between": ["the reactants' complex", "intermediate 3"], "is_a_saddle": true, "energy_kJ_per_mol": 88.8, "changing_bonds_ang": ["O–H 1.06", "O–H 1.20", "O–H 1.41", "O–H 1.22"]}]}, "starts_in_the_search": 8697, "series": ["Si–OSiH₃, with OH or OSiH₃ on the centre, in which what changes is the number of OSiH₃ groups on the centre", "Si–OSiH₃, with F or OSiH₃ on the centre, in which what changes is the number of OSiH₃ groups on the centre", "Si–OSiH₃, with OSiH₃ or CH₃ on the centre, in which what changes is the number of CH₃ groups on the centre", "Si–OSiH₃, with OSiH₃ or H on the centre, in which what changes is the number of H groups on the centre", "Si(OSiH₃)₃–OSiH₃ with each etchant"], "structures_ang": {"the separate cluster": ["Si -1.192 -1.717 2.276", "O -0.596 -0.362 1.550", "Si -0.119 0.371 0.189", "O 1.457 0.733 0.298", "Si 2.892 0.341 1.013", "O -0.957 1.737 -0.004", "Si -1.911 2.668 -0.976", "O -0.377 -0.610 -1.075", "Si 0.247 -1.410 -2.373", "H -0.313 -2.060 3.416", "H -2.563 -1.438 2.763", "H -1.220 -2.835 1.303", "H 3.979 0.722 0.084", "H 2.938 -1.116 1.281", "H 3.029 1.087 2.286", "H -2.137 1.975 -2.267", "H -3.203 2.896 -0.291", "H -1.230 3.962 -1.209", "H -0.202 -0.740 -3.615", "H 1.728 -1.398 -2.302", "H -0.251 -2.804 -2.345"], "the reactants' complex": ["Si -1.124 -3.722 1.309", "O -0.588 -2.636 0.188", "Si -0.794 -1.469 -0.898", "O 0.532 -0.509 -0.886", "Si 2.186 -0.763 -0.860", "O -1.006 -2.071 -2.377", "Si -1.091 -3.361 -3.404", "O -2.065 -0.541 -0.497", "Si -3.261 0.357 -1.231", "O -1.903 0.099 2.341", "O 0.354 4.112 0.862", "P 0.133 2.574 0.947", "O -0.129 2.121 -0.551", "O -1.210 2.480 1.735", "O 1.253 1.786 1.547", "O 2.631 4.831 -0.041", "O 0.670 -0.529 2.897", "O 3.799 2.568 0.879", "H -0.167 -3.725 2.437", "H -1.179 -5.064 0.684", "H -2.471 -3.323 1.778", "H 2.819 0.513 -1.245", "H 2.512 -1.832 -1.832", "H 2.596 -1.169 0.501", "H 0.059 -3.302 -4.334", "H -1.050 -4.618 -2.621", "H -2.360 -3.270 -4.159", "H -4.369 -0.545 -1.617", "H -3.723 1.350 -0.238", "H -2.707 1.026 -2.429", "H -2.108 -0.270 1.463", "H -1.013 -0.276 2.572", "H 1.256 4.419 0.464", "H 0.104 1.175 -0.722", "H -1.516 1.526 1.990", "H 2.651 4.865 -1.011", "H 3.176 4.037 0.211", "H 1.071 -1.287 2.447", "H 0.977 0.264 2.397", "H 4.135 1.990 0.177", "H 2.921 2.188 1.126"], "saddle 1": ["Si 2.467 0.037 1.354", "O 1.257 0.473 0.303", "Si 0.707 -0.225 -1.139", "O 1.840 -0.791 -2.215", "Si 2.466 -0.311 -3.658", "O -0.909 -0.421 -1.425", "Si -2.055 -1.556 -1.700", "O 0.773 -1.859 -0.306", "Si 1.592 -3.200 -0.821", "O -0.631 -1.947 1.761", "O -2.690 1.670 0.319", "P -1.891 1.568 1.615", "O -2.569 2.564 2.625", "O -0.447 2.189 1.391", "O -1.807 0.184 2.200", "O 0.593 1.373 -1.892", "O -1.700 2.479 5.094", "O -1.683 2.504 -1.705", "H 1.982 -0.920 2.372", "H 3.594 -0.558 0.602", "H 2.907 1.281 2.026", "H 3.377 -1.389 -4.111", "H 1.397 -0.120 -4.668", "H 3.239 0.948 -3.518", "H -3.191 -0.898 -2.387", "H -2.541 -2.149 -0.429", "H -1.525 -2.640 -2.563", "H 1.186 -3.622 -2.182", "H 1.227 -4.282 0.131", "H 3.061 -3.019 -0.775", "H -1.119 -1.012 1.899", "H -0.040 -1.932 0.882", "H -0.837 2.916 5.179", "H -2.221 2.518 3.573", "H 0.208 1.581 0.945", "H -0.745 2.075 -1.792", "H 1.316 1.976 -1.668", "H -1.540 1.563 5.375", "H -1.320 -2.624 1.644", "H -1.552 3.464 -1.639", "H -2.176 2.112 -0.694"], "the products' complex": ["Si 0.404 3.690 -0.506", "O -0.115 2.126 -0.765", "Si 0.486 0.677 -1.218", "O 1.447 0.865 -2.502", "Si 1.880 0.464 -4.043", "O -0.741 -0.298 -1.583", "Si -1.690 -1.639 -1.470", "O 2.018 -2.393 -0.011", "Si 2.105 -3.229 -1.441", "O 0.769 -3.427 2.029", "O -1.683 -0.457 1.798", "P -0.690 -0.150 2.981", "O -1.412 0.731 4.055", "O 0.433 0.798 2.415", "O -0.205 -1.423 3.570", "O 1.342 0.130 0.061", "O -2.392 2.903 3.052", "O -2.572 1.692 0.573", "H 1.742 3.663 0.128", "H 0.467 4.402 -1.801", "H -0.587 4.325 0.388", "H 2.087 1.716 -4.805", "H 3.139 -0.315 -4.000", "H 0.807 -0.343 -4.670", "H -1.053 -2.636 -0.581", "H -1.841 -2.208 -2.829", "H -3.016 -1.250 -0.941", "H 1.390 -2.455 -2.487", "H 1.476 -4.563 -1.289", "H 3.524 -3.374 -1.843", "H 0.418 -2.700 2.606", "H 1.358 -3.945 2.598", "H -2.505 2.621 2.114", "H -1.782 1.619 3.708", "H 0.829 0.522 1.531", "H -1.845 1.910 -0.046", "H 1.653 -0.825 0.059", "H -1.749 3.630 3.024", "H 1.549 -2.811 0.782", "H -3.375 1.616 0.035", "H -2.070 0.344 1.323"], "saddle 2": ["Si -0.055 -3.467 -1.926", "O 0.660 -2.031 -1.567", "Si 0.679 -0.958 -0.284", "O -0.467 -1.652 0.670", "Si -0.552 -2.171 2.249", "O 2.232 -1.054 0.193", "Si 3.564 -1.894 -0.312", "O 0.237 0.412 -1.077", "Si -0.298 0.583 -2.651", "O 0.929 3.031 -0.364", "O -2.830 1.611 -0.587", "P -2.380 2.457 0.645", "O -1.505 3.631 0.099", "O -3.735 3.167 1.083", "O -1.747 1.669 1.734", "O -3.043 -0.930 -0.269", "O 0.667 0.465 1.569", "O 2.563 2.536 1.816", "H 0.238 -4.477 -0.879", "H 0.492 -3.928 -3.223", "H -1.525 -3.305 -2.042", "H 0.808 -2.378 2.794", "H -1.308 -1.202 3.069", "H -1.281 -3.460 2.221", "H 4.658 -1.570 0.631", "H 3.944 -1.480 -1.683", "H 3.295 -3.351 -0.288", "H 0.783 0.227 -3.597", "H -1.484 -0.266 -2.893", "H -0.643 2.010 -2.812", "H 0.807 2.076 -0.555", "H 1.517 3.037 0.424", "H -2.926 0.601 -0.445", "H -0.505 3.416 -0.054", "H -3.651 3.759 1.851", "H -2.168 -1.267 0.019", "H -3.212 -1.363 -1.121", "H -0.182 0.967 1.631", "H 1.382 1.128 1.652", "H 3.504 2.400 1.624", "H 2.539 3.024 2.654"], "intermediate 1": ["Si 0.072 -3.354 -1.702", "O 0.734 -1.887 -1.410", "Si 0.690 -0.773 -0.100", "O -0.526 -1.594 0.705", "Si -0.698 -2.225 2.230", "O 2.279 -0.959 0.309", "Si 3.511 -1.814 -0.383", "O 0.248 0.511 -1.066", "Si -0.209 0.497 -2.668", "O 0.865 3.126 -0.411", "O -2.856 1.661 -0.553", "P -2.369 2.449 0.700", "O -1.545 3.671 0.188", "O -3.714 3.091 1.249", "O -1.666 1.614 1.714", "O -3.018 -0.887 -0.365", "O 0.636 0.436 1.407", "O 2.530 2.338 1.688", "H 0.334 -4.306 -0.591", "H 0.684 -3.892 -2.942", "H -1.398 -3.261 -1.900", "H 0.632 -2.571 2.782", "H -1.378 -1.257 3.120", "H -1.529 -3.444 2.103", "H 4.714 -1.559 0.445", "H 3.769 -1.357 -1.769", "H 3.226 -3.268 -0.384", "H 0.925 0.131 -3.547", "H -1.351 -0.413 -2.900", "H -0.617 1.887 -2.970", "H 0.725 2.182 -0.650", "H 1.472 3.076 0.358", "H -2.929 0.639 -0.466", "H -0.547 3.485 -0.023", "H -3.606 3.659 2.032", "H -2.151 -1.208 -0.034", "H -3.114 -1.286 -1.245", "H -0.232 0.931 1.522", "H 1.375 1.090 1.513", "H 3.440 2.107 1.441", "H 2.594 2.735 2.571"], "saddle 3": ["Si 2.254 0.224 1.580", "O 1.141 0.868 0.526", "Si 0.616 0.317 -0.991", "O 1.747 -0.007 -2.170", "Si 2.265 0.716 -3.553", "O -0.994 0.032 -1.239", "Si -2.151 -0.997 -1.756", "O 0.840 -1.384 -0.384", "Si 1.666 -2.610 -1.114", "O -0.934 -1.904 1.349", "O -2.909 1.921 0.734", "P -2.019 1.669 1.949", "O -2.707 2.516 3.108", "O -0.630 2.396 1.743", "O -1.854 0.237 2.352", "O 0.362 1.984 -1.524", "O 0.208 -3.246 3.243", "O -2.007 2.913 -1.269", "H 1.659 -0.818 2.444", "H 3.411 -0.327 0.839", "H 2.702 1.351 2.432", "H 3.235 -0.211 -4.185", "H 1.140 0.952 -4.489", "H 2.946 2.004 -3.269", "H -3.295 -0.951 -0.816", "H -1.647 -2.390 -1.842", "H -2.616 -0.579 -3.103", "H 1.208 -2.859 -2.502", "H 1.387 -3.828 -0.308", "H 3.131 -2.383 -1.116", "H -1.289 -1.014 1.724", "H -0.511 -2.425 2.114", "H -0.382 -3.480 3.978", "H -2.331 2.371 3.993", "H 0.063 1.861 1.253", "H -1.042 2.570 -1.380", "H 1.044 2.608 -1.237", "H 0.899 -2.691 3.641", "H -0.190 -1.709 0.652", "H -1.953 3.876 -1.168", "H -2.461 2.427 -0.239"], "intermediate 2": ["Si -3.457 1.014 -0.853", "O -2.473 -0.016 -0.060", "Si -0.931 -0.789 -0.282", "O -0.440 -0.261 1.255", "Si -1.403 0.523 2.376", "O -1.620 -2.303 -0.411", "Si -3.154 -2.872 -0.219", "O 0.679 -1.563 -0.518", "Si 0.991 -3.189 -0.503", "O 0.300 2.643 -1.376", "O 3.054 1.738 1.446", "P 3.006 0.284 1.164", "O 2.654 -0.040 -0.330", "O 2.012 -0.552 2.043", "O 4.431 -0.327 1.479", "O 0.799 3.173 1.046", "O 2.651 2.036 -2.188", "O -0.612 0.200 -1.623", "H -4.728 1.114 -0.092", "H -3.767 0.538 -2.227", "H -2.865 2.373 -0.956", "H -1.877 1.845 1.918", "H -2.538 -0.325 2.797", "H -0.504 0.725 3.540", "H -3.086 -4.338 -0.427", "H -4.085 -2.291 -1.217", "H -3.666 -2.603 1.146", "H 0.525 -3.844 0.743", "H 0.426 -3.886 -1.682", "H 2.471 -3.305 -0.561", "H 0.462 2.878 -0.373", "H -0.167 1.749 -1.420", "H 4.531 -1.277 1.290", "H 1.842 -0.694 -0.468", "H 1.038 -0.484 1.758", "H 0.999 4.114 1.174", "H 1.643 2.687 1.238", "H 2.779 1.245 -1.619", "H 1.234 2.462 -1.770", "H 2.691 1.712 -3.102", "H 0.156 -0.095 -2.135"], "saddle 4": ["Si -3.354 1.230 -1.030", "O -2.459 0.247 -0.082", "Si -1.018 -0.693 -0.182", "O -0.459 -0.063 1.282", "Si -1.298 0.984 2.280", "O -1.809 -2.151 -0.140", "Si -3.370 -2.607 0.129", "O 0.551 -1.672 -0.300", "Si 0.668 -3.327 -0.109", "O 0.571 2.390 -1.853", "O 3.129 1.652 1.210", "P 2.992 0.174 1.117", "O 2.567 -0.352 -0.274", "O 1.991 -0.458 2.164", "O 4.394 -0.462 1.507", "O 1.217 3.354 0.388", "O 2.751 1.234 -2.502", "O -0.588 0.044 -1.640", "H -4.601 1.563 -0.298", "H -3.717 0.575 -2.314", "H -2.635 2.494 -1.336", "H -2.572 0.403 2.751", "H -0.398 1.173 3.443", "H -1.516 2.302 1.642", "H -3.838 -2.147 1.458", "H -3.389 -4.088 0.089", "H -4.274 -2.081 -0.922", "H 0.126 -3.771 1.193", "H 0.023 -4.054 -1.223", "H 2.126 -3.603 -0.138", "H 0.766 2.792 -0.911", "H -0.003 1.572 -1.727", "H 4.440 -1.432 1.432", "H 1.596 -1.020 -0.317", "H 1.029 -0.375 1.882", "H 0.503 3.414 1.041", "H 1.890 2.722 0.760", "H 3.545 1.791 -2.473", "H 2.811 0.639 -1.715", "H 1.475 2.007 -2.175", "H 0.136 -0.399 -2.107"], "intermediate 3": ["Si -3.745 0.929 -0.815", "O -2.574 0.135 0.002", "Si -1.075 -0.644 -0.163", "O -0.502 -0.136 1.324", "Si -1.317 0.858 2.396", "O -1.677 -2.179 -0.271", "Si -3.157 -2.870 -0.017", "O 0.644 -1.624 -0.371", "Si 0.768 -3.307 -0.315", "O -0.400 2.964 -1.098", "O 2.815 1.807 1.252", "P 2.992 0.314 1.183", "O 2.810 -0.326 -0.177", "O 2.036 -0.421 2.223", "O 4.442 -0.109 1.692", "O 2.796 1.140 -2.429", "O 2.145 3.056 -0.849", "O -0.617 0.240 -1.497", "H -5.043 0.673 -0.144", "H -3.830 0.464 -2.223", "H -3.487 2.391 -0.812", "H -1.607 2.178 1.793", "H -2.555 0.220 2.892", "H -0.376 1.039 3.526", "H -2.985 -4.325 -0.231", "H -4.155 -2.341 -0.976", "H -3.618 -2.617 1.368", "H 0.215 -3.841 0.945", "H 0.132 -3.922 -1.497", "H 2.228 -3.559 -0.355", "H -0.883 3.156 -0.278", "H -0.544 2.002 -1.265", "H 4.775 0.407 2.447", "H 1.530 -1.099 -0.331", "H 1.084 -0.401 1.935", "H 2.889 0.516 -1.662", "H 3.671 1.184 -2.843", "H 2.442 2.391 -1.571", "H 1.118 3.071 -0.900", "H 2.404 2.588 0.039", "H 0.215 -0.006 -1.930"], "saddle 5": ["Si -3.590 1.240 -0.791", "O -2.607 0.142 -0.070", "Si -1.138 -0.626 -0.283", "O -0.489 -0.266 1.201", "Si -1.289 0.482 2.469", "O -1.627 -2.172 -0.479", "Si -3.059 -2.990 -0.359", "O 0.803 -1.602 -0.625", "Si 1.016 -3.252 -0.461", "O 0.382 2.693 -1.522", "O 2.899 1.823 1.502", "P 3.029 0.379 1.135", "O 2.793 0.009 -0.317", "O 2.096 -0.557 2.034", "O 4.491 -0.074 1.600", "O 0.859 3.393 0.847", "O 2.706 1.923 -2.176", "O -0.642 0.240 -1.608", "H -4.807 1.373 0.042", "H -3.972 0.789 -2.153", "H -2.916 2.559 -0.891", "H -1.637 1.878 2.118", "H -2.498 -0.279 2.849", "H -0.322 0.482 3.587", "H -2.760 -4.413 -0.635", "H -4.031 -2.476 -1.352", "H -3.617 -2.848 1.006", "H 0.463 -3.729 0.826", "H 0.383 -3.962 -1.592", "H 2.480 -3.489 -0.483", "H 0.513 2.984 -0.525", "H -0.130 1.834 -1.518", "H 4.729 -0.981 1.343", "H 1.617 -1.000 -0.551", "H 1.152 -0.550 1.732", "H 0.126 3.280 1.472", "H 1.589 2.781 1.149", "H 2.812 1.179 -1.519", "H 1.330 2.424 -1.857", "H 2.749 1.513 -3.053", "H 0.112 -0.135 -2.089"]}, "run_times": ["search by a learned potential (OrbMol-v2) plus a model of solvation (41 atoms): 977 s on 32 vCPUs (Intel Xeon).", "convergence of saddles, with the descents to their ends, by B3LYP-D4 in C-PCM water, in PySCF, 10 runs (41 atoms): 1,221 to 4,465 s each on 16 vCPUs (AMD EPYC, Intel Xeon).", "relaxation of the lowest candidates by B3LYP-D4 in C-PCM water, in PySCF, 5 runs (41 atoms): 1,064 to 1,375 s each on 16 vCPUs (AMD EPYC, Intel Xeon).", "vibrations by B3LYP-D4 in C-PCM water, in PySCF, 20 runs (41 atoms): 1,347 to 1,995 s each on 32 vCPUs (AMD EPYC, Intel Xeon).", "search by a learned potential (OrbMol-v2) plus a model of solvation, 3 runs (18 to 21 atoms): 213 to 636 s each on 16 vCPUs (AMD EPYC, Intel Xeon).", "relaxation of the lowest candidates by B3LYP-D4 in C-PCM water, in PySCF, 3 runs (18 to 21 atoms): 182 to 409 s each on 8 vCPUs (AMD EPYC).", "vibrations by B3LYP-D4 in C-PCM water, in PySCF, 3 runs (18 to 21 atoms): 315 to 614 s each on 16 vCPUs (AMD EPYC).", "search by a learned potential (OrbMol-v2) plus a model of solvation, 2 runs (3 to 6 atoms): 10 to 18 s each on 4 vCPUs (AMD EPYC).", "relaxation of the lowest candidates by B3LYP-D4 in C-PCM water, in PySCF, 2 runs (3 to 6 atoms): 17 s each on 4 vCPUs (AMD EPYC).", "vibrations by B3LYP-D4 in C-PCM water, in PySCF, 2 runs (3 to 6 atoms): 7 to 21 s each on 4 vCPUs (AMD EPYC).", "def2-TZVPD single points in PySCF, in four functionals in SMD water, and in ωB97M-V also in C-PCM and a vacuum, 10 runs (41 atoms): 1,016 to 1,717 s each on 16 vCPUs (AMD EPYC, Intel Xeon).", "def2-TZVPD single points in PySCF, in four functionals in SMD water, and in ωB97M-V also in C-PCM and a vacuum, 5 runs (3 to 21 atoms): 18 to 464 s each on 4 vCPUs (AMD EPYC, Intel Xeon)."]}